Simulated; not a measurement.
{"formula": "SrCuSb", "space_group": "P6_3/mmc", "property": "point defect", "of": {"defect": "Cr on Cu's site"}, "method": {"name": "HSE06 supercell at one k-point, with the atoms held where r²SCAN+rVV10 left them after a search in PBEsol, and corrected for its size", "program": "VASP 6.6.1, with our DFT code for the band gap and the permittivities, and pydefect 0.10.1 for the correction", "known_error": "Twelve levels of V to Ni in five semiconductors, none an oxide or halide, lay 0.2 eV too near the valence band on average and up to 0.75; those tests had no host whose gap r²SCAN closes."}, "notes": ["Where Cr has a partly filled d or f shell, its levels are less sure, since its structures and spins come from semilocal functionals, and a hybrid too can misplace such a shell.", "Only the nearest neighbours are listed, so longer bonds may be left out."], "caution": "Some of these results are doubtful; see the notes after them.", "values": {"host_band_gap_eV": 0.4, "stable_charges": [0], "transition_levels": []}, "structure": {"cell": {"a": 4.494, "c": 8.806}, "sites": [["Sr", "2a", 0, 0, 0], ["Cu", "2c", "1/3", "2/3", 0.25], ["Sb", "2d", "1/3", "2/3", 0.75]], "relaxed_in": "r²SCAN+rVV10", "starting_structure": "a calculated one from the Materials Project"}, "ground_state": {"method": "r²SCAN+rVV10", "program": "our DFT code", "energy_above_hull_meV_per_atom": 0, "magnetic_order": "none"}, "notes_on_the_results": {"notes": ["Charges from +3 to −1 were calculated, in a supercell of 48 atoms whose images lie 11.8 Å apart. There, at one mean-value k-point, away from Γ, VASP relaxed 30 defect structures with PBEsol, and then, with r²SCAN+rVV10, the best at each charge that the defect held. A relaxation stops, often at its first step in the second functional, once it is predicted to gain under 4 meV more in the first or 8 meV in the second, and that gain is counted. One that runs out of steps may have up to 50 meV left. The size correction (after Kumagai and Oba) uses a static permittivity of 16.2 to 18.4 by axis. That permittivity may not be converged.", "VASP then ran HSE06 on three of the defect's structures and on the perfect cell, with the atoms held. Those are the states that were stable in r²SCAN or might become so, with any other spin that lay lowest in PBEsol but that neither of the two could hold, and the hybrid hasn't tested any other charge. The valence-band top is the perfect cell's highest level, moved by r²SCAN's step from its k-point to the true top, and the gap of 0.4 eV is HSE06's by our DFT code. Spin–orbit coupling is left out, and may narrow that gap by up to a few tenths of an eV.", "The defect is neutral at every Fermi level, with no level found in the gap. No positive state was found to be stable in the gap. No negative state was found to be stable in the gap.", "Counting from the valence-band top, the study from r²SCAN+rVV10's energies, in the same gap, has no level in the gap.", "At a charge of 0, with five unpaired electrons and 94% of the atoms' spin on one Cr, it has 3 Sb at 2.67 Å, where Cu had 3 Sb at 2.59 Å.", "In HSE06 some of the charge is in a band at a charge of +3 and −1, so those are left out.", "In r²SCAN+rVV10 the crystal's bands meet or nearly do, so its step to the valence-band top is rough.", "The remaining notes are on the crystal's structure and ground state.", "In r²SCAN+rVV10, a gap as narrow as this crystal's is often half the real one, or less.", "Spin–orbit coupling takes the ground state's density of states at the Fermi level from 0.00 to 0.09 per eV per atom."]}, "run_times": {"this_property": ["Our DFT code, r²SCAN single point, 2 runs (6 atoms): 6 s (75 k-points) and 8 s (405 k-points) on 4 vCPUs (AMD EPYC).", "Our DFT code, r²SCAN single point with band energies, 4 runs (6 atoms, 196 k-points): from 8 s (bands at 12 k-points) to 12 s (bands at 77 k-points) on 4 vCPUs (AMD EPYC), summing to 36 s.", "Our DFT code, HSE06 single point with band energies, 2 runs (6 atoms, 108 k-points): 23 s (bands at 1 k-point) and 45 s (bands at 3 k-points) on 16 vCPUs (AMD EPYC).", "Our DFT code, r²SCAN DFPT Γ-point phonons, permittivity and Born charges with their ground state (6 atoms, 405 k-points, 1,372-point k-mesh for the density and further k-points of its own for the field's response): 2.2 min on 16 vCPUs (AMD EPYC).", "pydefect, finite-size charge corrections, 35 runs: 1 to 3 s each on 4 vCPUs, summing to 74 s.", "Its runs, timed or not, include those on the perfect crystal, and the semilocal search for the defect's structures."]}}